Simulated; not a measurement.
{"formula": "LaFeNi", "space_group": "Imma", "property": "orbital make-up of the electronic states", "method": {"name": "r²SCAN, with Löwdin's projections of the states", "program": "our DFT code", "known_error": "In our tests on 61 crystals, our DFT code and VASP agreed within 0.05 eV on a centre and 1 point on a share nine times in ten, but another choice of orbitals often changes a share by 10 to 60% of itself, and typically moves a centre by 0.1 eV, or by 0.3 for an early metal's d and 0.7 for a metal's p."}, "notes": ["Our DFT code projects the states on free atoms' orbitals, made orthogonal by Löwdin's method, and our own script averages over energy, so counts and shares are approximate.", "A shell's centre is the mean energy of the middle 80% of its filled states, over all its element's atoms, and its marks are the means around their 10% and 90% points. Its count includes its share of the bonds, so a formally empty shell has one too.", "Energies are from the Fermi level, and states are counted down to −12 eV, or −17 for La 5d. A shell may have gaps between its marks, so its centre is a mean and needn't be a level. Weight in a distant band can pull a mark far out, and the centre too.", "Densities of states are of both spins, and are converged to about 5%, except beside narrow peaks and in dips. Those at the Fermi level are averaged over about 0.1 eV, so beside a steep edge they take in its tail.", "The rest of the states lies in shells that aren't named, such as most elements' outer s, or in no orbital, as between the atoms. Most metals' empty p shells aren't projected on, so their neighbours' counts and shares take in part of that weight.", "The d shell of La is wide enough to take in part of the neighbours' states, so its weight in the filled states and at the Fermi level can be too high.", "The f shell of La is empty in the free atom, so its count is mixed in from other states, and its weight in the filled states and at the Fermi level depends much on the projection.", "The remaining notes are on the crystal's structure and ground state.", "r²SCAN puts the magnetic metals Cr, Fe and Co too low in energy beside many of their compounds, so one that has been made can seem unstable, most of all where that element is among its competing phases.", "r²SCAN can give a metal moments that are too large, or that the real one lacks, and can choose the wrong order."], "caution": "The crystal's structure or ground state is in some doubt; see the notes after the results.", "values": {"filled_shells": {"La 5d": {"electrons_per_atom": 2.6, "centre_eV": -2.47, "lower_mark_eV": -4.7, "upper_mark_eV": -0.5}, "La 4f": {"electrons_per_atom": 0.2, "centre_eV": -1.71, "lower_mark_eV": -3.5, "upper_mark_eV": -0.3}, "Ni 3d": {"electrons_per_atom": 8.8, "centre_eV": -2.07, "lower_mark_eV": -3.0, "upper_mark_eV": -1.2}, "Fe 3d": {"electrons_per_atom": 6.7, "centre_eV": -2.66, "lower_mark_eV": -4.0, "upper_mark_eV": -0.7}}, "states_at_the_fermi_level_per_eV_per_atom": 0.76, "mean_states_per_eV_per_atom_in_ranges_from_the_fermi_level": {"−1.5 to 0 eV": 1.0, "−0.3 to 0 eV": 0.58, "0 to 0.3 eV": 1.0, "0 to 1.5 eV": 1.01}, "shares_at_the_fermi_level_percent": {"Fe 3d": 34, "La 5d": 28, "Ni 3d": 19, "La 4f": 5, "the rest": 15}, "states_at_the_fermi_level_per_eV_per_atom_of_its_element": {"La 5d": 0.63, "La 4f": 0.11, "Ni 3d": 0.44, "Fe 3d": 0.77}}, "structure": {"cell": {"a": 4.985, "b": 5.536, "c": 7.58}, "sites": [["La", "4e", 0, 0.25, 0.6186], ["Ni", "4a", 0, 0, 0], ["Fe", "4c", 0.25, 0.25, 0.25]], "relaxed_in": "r²SCAN", "starting_structure": "a guess, made by putting other elements into a known structure and scaling its cell"}, "ground_state": {"method": "r²SCAN", "program": "our DFT code", "energy_above_hull_meV_per_atom": 179, "magnetic_order": "antiferromagnetic"}, "notes_on_the_results": {"notes": ["Within 1.5 eV of the Fermi level the density of states, per eV and atom and averaged over about 0.1 eV, is highest (1.94) at the lower end of that range. Within 1.5 eV of the Fermi level it is lowest (0.53) at −0.20 eV.", "The remaining notes are on the crystal's structure and ground state.", "In its magnetic order, a distortion strains the crystal by up to 0.7% and shifts atoms by up to 0.02 Å, which is averaged out in the structure that is given."]}, "run_times": {"this_property": ["Our DFT code, r²SCAN single point with density of states (12 atoms, 256 k-points, 1,800-point k-mesh for the density of states, spin-polarised): 74 s on 16 vCPUs (AMD EPYC)."]}}